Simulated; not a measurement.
{"formula": "Pd3Cd2In2", "space_group": "R-3m", "property": "relaxed structure and formation energy", "method": {"name": "r²SCAN", "program": "dft", "known_error": "On alloys and other crystals with few anions or none in our tests, it missed measured formation enthalpies by 0.05 eV per atom and volumes by 1.5% on average. Its competing phases and elements may have used any of our builds. Put on one zero, their energies agreed within 0.13 meV per atom in nine of ten, but about one magnetic run in fifty ended in another state."}, "notes": ["A learned potential took the relaxation's first steps, and DFT finished it. No distortion of lower symmetry was looked for, except any that an order of spins or orbitals brings, so the crystal may be unstable against one.", "The hull is built from a list of measured and predicted phases of these elements, in the same method. Most of those were relaxed by a learned potential and then loosely by DFT, which in a few left the potential's cell as it was.", "In our tests the cohesive energies of 22 transition metals missed by 0.4 eV per atom on average, and a compound carries its elements' errors in proportion.", "The states at the Fermi level are averaged over about 0.1 eV.", "A label such as Pd1 counts that element's sites, in the structure's order.", "The formation energy is relative to fcc Pd (ferromagnetic in r²SCAN, unlike the real metal; the moments lower that metal by about 10 meV per Pd atom), hcp Cd and tetragonal In.", "Our list of phases has no other structure of this formula, so none was compared."], "values": {"formation_energy_eV_per_atom": -0.487, "energy_above_hull_meV_per_atom": 6, "cohesive_energy_eV_per_atom": 3.24, "band_gap_eV": 0.0, "states_at_fermi_level_per_eV_per_atom": 0.29, "unenhanced_sommerfeld_coefficient_mJ_per_K2_per_mol_of_atoms": 0.68, "density_g_per_cm3": 9.73, "volume_Å3_per_atom": 18.86, "magnetic_order": "none", "dimensions_of_bonding": 3, "is_polar": false, "nearest_neighbours_Å": {"Pd–In": 2.69, "Pd–Cd": 2.78}, "neighbours": {"Pd1": "6 In at 2.85 Å, 2 Cd at 2.90 Å and 6 Pd at 3.12 Å", "Pd2": "4 In (3 at 2.69 and 1 at 2.79 Å), 4 Cd (1 at 2.78 and 3 at 2.89 Å) and 3 Pd at 3.12 Å", "Cd": "5 Pd (1 at 2.78, 3 at 2.89 and 1 at 2.90 Å), 3 Cd at 3.06 Å and 3 In at 3.18 Å", "In": "7 Pd (3 at 2.69, 1 at 2.79 and 3 at 2.85 Å) and 3 Cd at 3.18 Å"}, "shortest_distances_of_other_pairs_Å": {"In–In": 3.43}, "lowest_mixture_of_other_formulas": [{"formula": "Pd2CdIn", "space_group": "Fm-3m", "share_of_atoms": 0.508, "formation_energy_eV_per_atom": -0.536, "structure_is_from": "the Materials Project"}, {"formula": "Pd6CdIn8", "space_group": "R-3", "share_of_atoms": 0.298, "formation_energy_eV_per_atom": -0.543, "structure_is_from": "Alexandria"}, {"formula": "Pd2Cd5", "space_group": "Pbam", "share_of_atoms": 0.194, "formation_energy_eV_per_atom": -0.304, "structure_is_by_analogy": true}], "energy_above_that_mixture_meV_per_atom": 6}, "structure": {"cell": {"a": 4.548, "c": 22.108}, "sites": [["Pd", "3a", 0, 0, 0], ["Pd", "6c", 0, 0, 0.257], ["Cd", "6c", 0, 0, 0.1313], ["In", "6c", 0, 0, 0.3832]], "relaxed_in": "r²SCAN", "before_relaxation": {"source": "a calculated one from the Alexandria database", "space_group": "R-3m", "cell": {"a": 4.605, "c": 22.23}, "sites": [["Pd", "3a", 0, 0, 0], ["Pd", "6c", 0, 0, 0.2576], ["Cd", "6c", 0, 0, 0.1316], ["In", "6c", 0, 0, 0.3841]]}}, "notes_on_the_results": {"notes": ["The relaxed crystal is itself among the listed phases, one from Alexandria.", "No lower state came from starting with parallel spins."]}, "run_times": {"relaxation_and_ground_state": ["The learned potential PET-MAD, first guess at the structure, which DFT may not use (7 atoms): 11 s on 4 vCPUs (AMD EPYC).", "r²SCAN single point, 5 runs (7 atoms): from 3 s (256 k-points, light settings) to 7 s (864 k-points) on 4 vCPUs (AMD EPYC), summing to 25 s.", "r²SCAN relaxation (7 atoms, 256 k-points, 5 steps): 7 s on 4 vCPUs (AMD EPYC).", "r²SCAN single point with band energies (7 atoms, 392 k-points, bands at 180 k-points): 10 s on 4 vCPUs (AMD EPYC).", "Together these used 3.5 vCPU-minutes."]}}